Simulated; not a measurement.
{"formula": "VCo2Pt8", "space_group": "C2/m", "property": "magnetic ground state among collinear orders", "method": {"name": "r²SCAN", "program": "dft", "known_error": "On metals of V to Ni other than oxides and halides in our tests, it told rightly whether a magnet has a net moment or is an antiferromagnet in 82 of 96, made strong magnets' net moments 14% too large on average, and gave moments to 13 of 22 that have no magnetic order. Its competing phases and elements may have used any of our builds. Put on one zero, their energies agreed within 0.13 meV per atom in nine of ten, but about one magnetic run in fifty ended in another state."}, "notes": ["The moments are spins alone, and a site's is that within a sphere whose radius is about 0.4 of its atom's shortest bond.", "A label such as Pt1 counts that element's sites, in the structure's order.", "The values with spin–orbit coupling rest on a further run, with no atom moved and the spins started along c. All the others leave it out.", "Moments that are too large can reverse the polarisation's sign, as they do in iron.", "r²SCAN puts the magnetic metals Cr, Fe and Co too low in energy beside many of their compounds, so one that has been made can seem unstable, most of all where that element is among its competing phases.", "In our tests r²SCAN made most magnetic metals' net moments too large, a few by over half. A weak moment can be several times too large, and even a large one may not be real."], "caution": "Some of these results are doubtful; see the notes after them.", "structure": {"cell": {"a": 13.937, "b": 3.876, "c": 6.123, "beta": 105.89}, "sites": [["V", "2a", 0, 0, 0], ["Co", "4i", 0.2751, 0, 0.372], ["Pt", "4i", 0.0972, 0, 0.4506], ["Pt", "4i", 0.1823, 0, 0.9165], ["Pt", "4i", 0.363, 0, 0.8145], ["Pt", "4i", 0.4528, 0, 0.2713]], "relaxed_in": "r²SCAN", "starting_structure": "a calculated one from the Alexandria database"}, "values": {"magnetic_order": "ferrimagnetic", "kind_of_order_is_decided_in_this_method": true, "net_moment_μB_per_formula_unit": 4.2, "magnetisation_T": 0.31, "site_moments_μB": {"V": -1.45, "Co": 2.17, "Pt1": 0.27, "Pt2": 0.22, "Pt3": 0.23, "Pt4": 0.18}, "spin_polarisation_at_fermi_level_percent": -36, "with_spin_orbit": {"sizes_of_spin_moments_μB": {"V": 1.38, "Co": 2.15, "Pt": 0.2}, "net_spin_moment_μB_per_formula_unit": 4.11}, "without_it_on_the_same_k_points": {"sizes_of_spin_moments_μB": {"V": 1.43, "Co": 2.17, "Pt": 0.22}, "net_spin_moment_μB_per_formula_unit": 4.23}, "list_of_orders": [{"order": "the ground state's order (spins opposed in none of the Co–Co pairs at 2.70 Å, all of the Co–V pairs at 3.89 Å, all at 4.76 Å and none of the Co–Co pairs at 6.03 Å)", "energy_meV_per_magnetic_atom": 0}, {"order": "spins opposed in none of the Co–Co pairs at 2.70 Å, none of the Co–V pairs at 3.89 Å, all at 4.76 Å and all of the Co–Co pairs at 6.03 Å", "energy_meV_per_magnetic_atom": 55}, {"order": "spins opposed in none of the Co–Co pairs at 2.70 Å, all of the Co–V pairs at 3.89 Å, none at 4.76 Å and all of the Co–Co pairs at 6.03 Å (1.1 μB on V)", "energy_meV_per_magnetic_atom": 57}, {"order": "spins opposed in all of the Co–Co pairs at 2.70 Å, none of the Co–V pairs at 3.89 Å, all at 4.76 Å and none of the Co–Co pairs at 6.03 Å", "energy_meV_per_magnetic_atom": 61}]}, "ground_state": {"method": "r²SCAN", "program": "dft", "energy_above_hull_meV_per_atom": 45}, "notes_on_the_results": {"notes": ["By their coarse meshes of k-points, the list's energies can be several meV off.", "The polarisation is averaged over about 0.1 eV, and is negative since it favours the minority spin.", "Spins are parallel out to 2.70 Å, and opposed in all of the Co–V pairs at 3.89 Å and in all at 4.67 Å.", "This is the lowest state found from 14 collinear starts. The list's distances and energies, per V or Co atom, are from rougher runs with fewer k-points, on the structure relaxed from parallel spins. Some spins of a parallel start turned over by themselves, so there is no relaxed parallel state to compare with. The list leaves out further states, from +58 up."]}}